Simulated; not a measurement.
{"formula": "B6P", "space_group": "R-3m", "property": "relaxed structure and ground state", "method": {"name": "r²SCANh", "program": "dft", "in_general": "The crystal is relaxed with density functional theory in a plane-wave PAW code, using r²SCANh, a hybrid of r²SCAN with a tenth of exact exchange, with spin. DFT starts from a learned potential's guess (PET-MAD or PET-OMat) where that lies near the starting structure, and from the starting structure too where the guess goes far. A few collinear magnetic orders are tried wherever a moment survives, and the relaxation keeps the starting symmetry unless such an order lowers it. All this is at 0 K, for perfectly ordered crystals, without zero-point energy, spin–orbit coupling, a Hubbard U or long-range dispersion forces. Here r²SCAN relaxes each crystal first and searches its magnetic orders. r²SCANh then relaxes it again on a coarser k-mesh, and its energy is corrected to the usual mesh by the change that r²SCAN shows between the two. That leaves an error of about 2 meV per atom in an insulator, and up to 20 in a metal. Where both functionals give a crystal no moments and a gap of over 0.15 eV, and r²SCAN shows that the coarser mesh displaces its structure, that is corrected in the same way."}, "values": {"volume_Å3_per_atom": 8.68, "density_g_per_cm3": 2.62, "formation_energy_eV_per_atom": -0.333, "band_gap_eV": 3.21, "least_direct_gap_eV": 3.37, "magnetic_order": "none"}, "structure": {"cell": {"a": 5.971, "c": 11.81}, "sites": [["B", "18h", 0.1045, 0.8955, 0.3826], ["B", "18h", 0.1554, 0.8446, 0.5284], ["P", "6c", 0, 0, 0.0948]], "relaxed_in": "r²SCANh", "starting_structure": "a calculated one from the Materials Project", "before_relaxation": {"space_group": "R-3m", "cell": {"a": 5.979, "c": 11.828}, "sites": [["B", "18h", 0.1046, 0.8954, 0.3826], ["B", "18h", 0.1556, 0.8444, 0.5285], ["P", "6c", 0, 0, 0.0947]]}}, "notes_on_the_results": {"notes": ["Relaxed B₆P: space group R-3m, 14 atoms in the primitive cell, 8.68 Å³ per atom, 2.62 g/cm³", "Neighbours: B1 has 6 B at 1.73 to 1.87 Å. B2 has 5 B (2 at 1.74, 2 at 1.77 and 1 at 1.80 Å) and 1 P at 1.91 Å. P has 3 B at 1.91 Å and 1 P at 2.24 Å.", "Formation energy: −0.333 eV per atom, from α-rhombohedral B (space group R-3m) and black P (space group Cmce; measured enthalpies usually start from red P or else from white P, which lies higher).", "Magnetism: no moments.", "r²SCAN had relaxed the crystal to 8.72 Å³ per atom.", "Band gap (r²SCANh): 3.21 eV, indirect, from the zone-boundary point k = (0, 0, 1.5) to the zone-boundary point k = (0.5, 0, 0.5). The least direct gap is 3.37 eV, at the zone-boundary point k = (0.5, 0, 0.5). On this structure r²SCAN's gap is 2.69 eV, and its least direct gap is 2.75 eV. Here k is in the reciprocal axes of the conventional cell."]}, "run_times": {"this_calculation": ["r²SCAN single point, 4 runs (14 atoms): from 3 s (50 k-points) to 7 s (7×7×7 k-mesh) on 4 vCPUs (AMD EPYC), summing to 21 s.", "r²SCAN relaxation (14 atoms, 80 k-points, 6 steps): 9 s on 4 vCPUs (AMD EPYC).", "r²SCANh relaxation (14 atoms, 50 k-points, 5 steps): 21 s on 16 vCPUs (Intel Xeon).", "r²SCAN single point with band energies, 3 runs (14 atoms, 80 k-points): from 3 s (bands at 33 k-points) to 4 s (bands at 74 k-points) on 4 vCPUs (AMD EPYC), summing to 10 s.", "r²SCANh single point with band energies (14 atoms, 80 k-points, bands at 4 k-points): 16 s on 16 vCPUs (Intel Xeon).", "Together these used 13 vCPU-minutes."]}}